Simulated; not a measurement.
{"formula": "MgAgP", "space_group": "F-43m", "property": "refractive index and optical absorption", "method": {"name": "r²SCAN by independent particles, moved to HSE06's gap, without excitons, local fields, phonons or spin–orbit coupling", "program": "dft", "known_error": "In our tests on 54 crystals with direct gaps over 1.2 eV, it missed the refractive index measured below the gap by 3% on average, while Abbe numbers were about a quarter too high, and absorption near the edge was often only half the measured."}, "notes": ["The onsets share the error of HSE06's gap. In our tests on 80 compounds of Cu or Ag, HSE06 missed the measured gap by 0.35 eV on average, and was usually too narrow."], "caution": "Some of these results are doubtful; see the notes after them.", "structure": {"cell": {"a": 6.103}, "sites": [["Mg", "4a", 0, 0, 0], ["Ag", "4b", 0.5, 0.5, 0.5], ["P", "4c", 0.25, 0.25, 0.25]], "relaxed_in": "r²SCAN", "starting_structure": "a calculated one from the Alexandria database"}, "values": {"refractive_index_at_long_wavelengths": 3.33, "electronic_permittivity": 11.1, "refractive_index_at_589_nm": 3.75, "abbe_number": null, "onset_of_direct_absorption_at_1_per_μm_eV": 0.78, "onset_above_band_gap_eV": 0.04, "onset_of_direct_absorption_at_10_per_μm_eV": 2.01, "direct_absorption_at_589_nm_per_μm": 11, "efficiency_of_an_ideal_solar_cell_0.5_μm_thick_by_direct_absorption_percent": 23.3}, "ground_state": {"method": "r²SCAN", "program": "dft", "energy_above_hull_meV_per_atom": 73, "magnetic_order": "none"}, "notes_on_the_results": {"notes": ["Every transition is moved up by 0.28 eV, which makes the least direct gap 0.74 eV, as in HSE06. That is also its band gap.", "The transition across r²SCAN's least direct gap, at Γ, is allowed: its Kane energy 2|p|²/m is 7.03 eV, as a mean over polarisations. That is summed over the 3 transitions within about 0.03 eV of the lowest.", "Up to 8 eV, the mean ε₂, smoothed by 0.1 eV, has peaks of 9.1 at 2.6 eV, 20 at 4.4 eV and 16 at 5.2 eV.", "Light of 589 nm lies above the direct gap, so the index there is the real part of a complex one, which we haven't tested and which can change fast with the wavelength. The index rises by 0.2569 from 656 to 486 nm, for an Abbe number of 10.7, which doesn't count, since the crystal absorbs at or near those wavelengths.", "Sunlight (AM1.5G) offers 58.0 mA/cm² above the band gap of 0.74 eV, of which a film 500 nm thick on a mirror, with no reflection at its front, absorbs 54.6. With only the radiative loss of a perfect absorber with that gap, a film's efficiency would be 23.3%.", "The remaining notes are on the crystal's structure and ground state.", "In r²SCAN, a gap as narrow as this crystal's is often half the real one, or less."]}, "run_times": {"this_property": ["HSE06 single point (3 atoms, 7×7×7 k-mesh): 10 s on 16 vCPUs (AMD EPYC).", "r²SCAN single point with independent-particle optics, 2 runs (3 atoms, 8×8×8 k-mesh): 4 s (1 k-point for the optics, 5 empty bands) and 11 s (12 empty bands, k·p interpolation between the k-points) on 4 vCPUs (AMD EPYC).", "Together these used 3.7 vCPU-minutes."]}}